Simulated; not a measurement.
{"formula": "Ni3Ir2Zn2", "space_group": "C2/m", "property": "magnetic ground state among collinear orders", "method": {"name": "r²SCAN", "program": "dft", "known_error": "On metals of V to Ni other than oxides and halides in our tests, it told rightly whether a magnet has a net moment or is an antiferromagnet in 82 of 96, made strong magnets' net moments 14% too large on average, and gave moments to 13 of 22 that have no magnetic order. Its competing phases and elements may have used any of our builds. Put on one zero, their energies agreed within 0.13 meV per atom in nine of ten, but about one magnetic run in fifty ended in another state."}, "notes": ["The moments are spins alone, and a site's is that within a sphere whose radius is about 0.4 of its atom's shortest bond.", "A label such as Ni1 counts that element's sites, in the structure's order.", "The values with spin–orbit coupling rest on a further run, with no atom moved and the spins started along c. All the others leave it out.", "Moments that are too large can reverse the polarisation's sign, as they do in iron.", "In our tests r²SCAN made most magnetic metals' net moments too large, a few by over half. A weak moment can be several times too large, and even a large one may not be real."], "caution": "Some of these results are doubtful; see the notes after them.", "values": {"magnetic_order": "ferromagnetic", "kind_of_order_is_decided_in_this_method": false, "net_moment_μB_per_formula_unit": 2.29, "magnetisation_T": 0.31, "site_moments_μB": {"Ni1": 0.45, "Ni2": 0.57, "Ir": 0.43}, "spin_polarisation_at_fermi_level_percent": -17, "with_spin_orbit": {"sizes_of_spin_moments_μB": {"Ni": {"from": 0.35, "to": 0.51}, "Ir": 0.34}, "net_spin_moment_μB_per_formula_unit": 1.93}, "without_it_on_the_same_k_points": {"sizes_of_spin_moments_μB": {"Ni": {"from": 0.46, "to": 0.57}, "Ir": 0.43}, "net_spin_moment_μB_per_formula_unit": 2.32}, "list_of_orders": [{"order": "parallel spins", "energy_meV_per_magnetic_atom": 0}, {"order": "spins opposed in all of the Ni2–Ni2 pairs at 2.59 Å, none at 3.63 Å and none at 3.72 Å", "energy_meV_per_magnetic_atom": 2.3}, {"order": "spins opposed in none of the Ni2–Ni2 pairs at 2.59 Å, all at 3.63 Å and all at 3.72 Å (0.4 μB on only 2/3 of the Ni and 0.1 μB on Ir)", "energy_meV_per_magnetic_atom": 7.8}, {"order": "spins opposed in none of the Ni2–Ni2 pairs at 2.59 Å and all at 3.72 Å (0.3 μB on only 1/3 of the Ni and no moment on Ir)", "energy_meV_per_magnetic_atom": 9.8}]}, "structure": {"cell": {"a": 8.13, "b": 3.723, "c": 5.814, "beta": 98.68}, "sites": [["Ni", "2a", 0, 0, 0], ["Ni", "4i", 0.4317, 0, 0.2834], ["Ir", "4i", 0.2867, 0, 0.8618], ["Zn", "4i", 0.1401, 0, 0.4282]], "relaxed_in": "r²SCAN", "starting_structure": "a calculated one from the Alexandria database"}, "ground_state": {"method": "r²SCAN", "program": "dft", "energy_above_hull_meV_per_atom": 69}, "notes_on_the_results": {"notes": ["By their coarse meshes of k-points, the list's energies can be several meV off.", "The polarisation is averaged over about 0.1 eV, and is negative since it favours the minority spin.", "The magnetic order is undecided, since the lowest states are too close to rank with confidence. One of them has opposed spins and no net moment, and the values are for another.", "This is the lowest state found from 28 collinear starts. The list's distances and energies, per Ni or Ir atom, are from rougher runs with fewer k-points, on the structure relaxed from parallel spins. With the two compared states relaxed and with the full k-points, the best other state lies 2.3 meV per Ni or Ir atom higher. The list leaves out further states, from +10.5 up."]}}